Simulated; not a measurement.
{"material": "amorphous SiO₂/largely crystalline HfO₂ with an oxide layer of 75% Li and 25% Dy", "family": "dipole layers between amorphous silica and largely crystalline hafnia", "design": {"dopant": "Li", "codopant": "Dy", "share": 25}, "added_cations_1e14_per_cm2": {"Dy": 1.81, "Li": 5.44}, "method": "Learned potentials made this structure. NEP89 quenched the two films, and PET-MAD relaxed them, and then, with every mass set to 25 u, melted the middle of the stack at 5000 K, held it at 3200 K for 4.5 ps, cooled it to 1400 K in 9 ps and then to 100 K, and relaxed it. r²SCAN in our DFT code at 500 eV (PAW, Γ point, dipole correction) then relaxed it for up to 12 steps, towards 0.12 eV/Å. Atoms tagged 0 stayed where the potentials put them, and those tagged 2 moved as one body. The undoped stacks' and crystalline oxides' values were calculated beforehand in our DFT code, with the same PAW files. A threshold shift is the vacuum step of a blank, which is the same stack with a layer of HfO₂, less this stack's. The learned potential is poor for open 4f shells, so it melted Y in place of Dy, and only the DFT relaxation tells the two apart. There Dy is trivalent, with its 4f electrons held in the core, so their levels are left out of the gap.", "check_against_measurements": "This method missed its check: for six elements, differences between mean shifts were 0.32 V off, where 0.25 was allowed and predicting no change gives 0.44. That supports a large change's direction, and not its size. The other quantities are unchecked. Measured with Dy alone, in other stacks: about −0.25 V from a 1 nm cap, of which an unknown share reached the interface (Van Elshocht et al., Journal of Vacuum Science and Technology B 27, 209, 2009). No measured shift was compared for Li.", "limits": "There is no silicon channel, gate metal or fixed charge, and the layer was put at the interface by hand. The potentials have no explicit long-range electrostatics. PET-MAD's energies favour large dipoles more than r²SCAN's do, so it probably exaggerates differences between layers. The slab's free faces can set its gap. The melt's height is fixed by an assumed volume for each oxide, which the added thickness mostly repeats.", "note": "This is one small glass. Its step scatters from glass to glass by 0.6 to 1.2 V, depending on the layer, so only the mean of many is a prediction. A state's shares are as our DFT code divides it among the atoms, and another division would give other shares.", "caution": "Some of these results are doubtful; see the notes after them.", "zero_of_the_shifts": "The blank only adds HfO₂ to HfO₂, which should shift nothing, yet its vacuum step lies 0.26 ± 0.05 V from that of the stack with no layer, for an unknown cause. So the zero of these shifts is unsure by about that much, and those from the blank were mostly more negative than the measured ones.", "threshold_shift_of_all_cells_V": {"mean": -0.707, "standard_error": 0.075, "cells": 128, "mean_from_the_stack_with_no_layer": -0.443}, "r2SCAN": {"vacuum_step_hafnia_less_silica_eV": -1.093, "slab_gap_eV": 4.044, "highest_filled_state_shares": {"O": 0.93, "Si": 0.01, "Hf": 0.03, "Dy": 0.01, "Li": 0.02}, "lowest_empty_state_shares": {"O": 0.43, "Si": 0.0, "Hf": 0.54, "Dy": 0.0, "Li": 0.02}, "threshold_shift_V": -0.078, "largest_force_left_eV_per_angstrom": 0.051, "dopants": {"Dy": {"effective_coordination_number": 4.83, "oxygen_bond_angstrom": 2.235, "share_of_its_oxygens_on_Si": 0.44, "share_of_its_oxygens_on_Hf": 0.56}, "Li": {"effective_coordination_number": 2.71, "oxygen_bond_angstrom": 1.938, "share_of_its_oxygens_on_Si": 0.67, "share_of_its_oxygens_on_Hf": 0.4}}, "Si_O_Si_bridges": 44, "oxygens_on_one_Si": 8, "O_O_bonds": 0}, "structure_from_the_learned_potentials": {"cell_angstrom": [10.5, 10.5, 28.0], "elements": "O O O O O Si Si O O O O O O O Si O O Si O O O Si Si Si Si O O Si O O O Si O Si O O O O O O O Si O O O Si O Si O O Si Si O O Si O Si O O Si Si O O O Si O Si O O Si O Si Hf Hf Hf Hf Hf O O O O Hf O O Hf O Hf Hf Hf O O O O Hf O Hf O O O O O O O O O O O O O O O Hf Hf O Hf O Hf O O O Hf O Hf O O O O Hf O Hf O Hf Hf Hf O O O O O O O O O Hf Dy Li Li Dy O Li O O Li Li O O Li O", "tags": "11101111001111100001111010001011000001101101100001000001001011000110000121212121212221212211122211122221221121121221221211112211111121221221221111111111111111", "positions_angstrom": [[2.465, 6.047, 12.538], [1.779, 7.366, 10.417], [2.264, 4.827, 10.172], [6.349, 4.383, 5.867], [6.931, 8.924, 9.482], [2.204, 7.274, 13.689], [1.563, 5.954, 11.174], [4.672, 7.424, 11.152], [3.03, 7.819, 6.219], [0.044, 4.913, 8.597], [0.109, 0.263, 10.089], [8.179, 4.634, 11.74], [7.994, 10.056, 11.88], [5.8, 5.122, 11.564], [2.582, 10.217, 13.508], [4.617, 9.996, 6.388], [5.6, 1.878, 5.873], [1.66, 4.864, 8.654], [2.139, 3.711, 7.621], [0.13, 5.281, 11.516], [7.36, 7.435, 11.577], [6.779, 3.773, 11.467], [2.405, 8.605, 9.506], [7.954, 4.515, 6.131], [6.012, 6.658, 10.905], [3.749, 8.804, 8.568], [10.024, 2.492, 7.553], [2.183, 3.877, 6.0], [6.632, 3.145, 9.951], [4.959, 3.397, 7.946], [1.152, 10.439, 12.695], [9.652, 3.933, 11.498], [3.728, 3.622, 5.571], [8.817, 10.15, 6.267], [9.662, 0.844, 5.536], [1.021, 2.878, 5.405], [1.15, 9.013, 8.566], [6.656, 2.608, 12.536], [6.408, 6.396, 9.341], [2.187, 6.271, 8.058], [1.965, 1.841, 11.126], [3.472, 2.064, 11.748], [5.723, 0.973, 8.346], [9.371, 8.551, 10.056], [2.549, 9.807, 10.606], [6.803, 7.678, 8.418], [1.872, 5.429, 5.592], [10.202, 9.527, 9.05], [5.679, 7.827, 7.249], [3.702, 0.67, 12.707], [5.149, 3.364, 6.319], [10.038, 2.383, 5.925], [9.385, 9.998, 7.768], [8.171, 4.303, 7.747], [5.798, 0.552, 6.764], [4.375, 2.06, 10.368], [9.48, 3.697, 8.495], [8.848, 3.365, 5.385], [9.872, 2.845, 12.632], [4.233, 8.568, 7.054], [7.93, 8.868, 10.834], [9.456, 3.22, 10.034], [7.244, 10.468, 6.384], [8.555, 5.945, 5.615], [9.135, 7.288, 6.334], [3.582, 3.388, 12.607], [5.425, 2.377, 9.163], [8.223, 7.359, 7.693], [0.26, 7.228, 6.512], [1.817, 6.752, 6.547], [8.934, 8.699, 5.532], [1.347, 0.357, 11.103], [0.951, 1.368, 22.179], [5.294, 4.857, 18.426], [3.546, 3.118, 21.094], [10.327, 8.434, 18.406], [8.794, 6.618, 21.071], [3.85, 3.103, 18.999], [2.429, 4.866, 20.798], [8.407, 6.621, 14.985], [7.674, 4.869, 20.786], [2.533, 3.088, 17.48], [4.916, 3.122, 22.567], [7.358, 10.112, 22.604], [6.21, 1.366, 22.19], [1.064, 10.08, 18.708], [3.546, 6.62, 21.091], [7.834, 3.084, 17.034], [8.792, 10.118, 21.07], [2.103, 3.115, 22.615], [9.136, 1.416, 17.069], [1.398, 4.698, 16.901], [3.543, 8.353, 17.031], [6.211, 4.868, 22.187], [10.161, 3.117, 22.546], [0.955, 4.865, 22.181], [1.349, 1.488, 17.018], [9.019, 10.141, 18.896], [9.085, 3.173, 18.907], [4.956, 1.374, 20.609], [4.956, 8.368, 20.607], [7.36, 6.618, 22.602], [2.101, 6.618, 22.608], [6.231, 9.898, 18.177], [7.675, 8.367, 20.783], [10.203, 1.371, 20.589], [3.769, 10.186, 18.91], [6.322, 3.058, 18.622], [10.204, 8.372, 20.591], [3.893, 4.744, 16.984], [0.788, 8.789, 16.558], [6.212, 8.365, 22.186], [7.942, 6.389, 16.981], [7.359, 3.119, 22.604], [0.955, 8.369, 22.178], [9.222, 4.786, 16.886], [3.544, 10.121, 21.09], [4.915, 10.121, 22.562], [6.246, 6.886, 18.119], [2.1, 10.118, 22.611], [2.365, 10.158, 17.083], [9.053, 6.545, 18.849], [5.218, 1.327, 18.433], [2.548, 10.491, 15.057], [10.162, 6.619, 22.545], [4.915, 6.619, 22.567], [1.128, 3.15, 18.922], [4.92, 8.375, 18.518], [3.807, 6.526, 18.91], [2.634, 6.409, 17.072], [1.068, 6.735, 18.37], [10.476, 4.861, 18.478], [8.792, 3.118, 21.071], [10.472, 1.4, 18.549], [2.428, 1.37, 20.796], [10.203, 4.866, 20.593], [8.336, 10.216, 15.03], [2.43, 8.371, 20.797], [4.954, 4.872, 20.608], [6.655, 4.805, 16.862], [10.159, 10.124, 22.544], [7.674, 1.367, 20.792], [0.652, 7.591, 13.651], [7.91, 10.356, 17.015], [9.686, 8.462, 14.94], [3.019, 4.653, 13.846], [4.206, 9.06, 11.699], [8.296, 1.488, 13.434], [3.875, 1.477, 16.937], [9.17, 4.523, 14.943], [6.524, 1.398, 16.714], [8.704, 8.378, 17.02], [3.943, 4.902, 11.534], [5.044, 1.501, 15.483], [3.05, 8.64, 13.273], [2.731, 6.502, 15.007], [8.026, 6.29, 13.009], [8.138, 2.97, 15.077]]}, "structure_after_r2SCAN": {"cell_angstrom": [10.5, 10.5, 28.0], "elements": "O O O O O Si Si O O O O O O O Si O O Si O O O Si Si Si Si O O Si O O O Si O Si O O O O O O O Si O O O Si O Si O O Si Si O O Si O Si O O Si Si O O O Si O Si O O Si O Si Hf Hf Hf Hf Hf O O O O Hf O O Hf O Hf Hf Hf O O O O Hf O Hf O O O O O O O O O O O O O O O Hf Hf O Hf O Hf O O O Hf O Hf O O O O Hf O Hf O Hf Hf Hf O O O O O O O O O Hf Dy Li Li Dy O Li O O Li Li O O Li O", "tags": "11101111001111100001111010001011000001101101100001000001001011000110000121212121212221212211122211122221221121121221221211112211111121221221221111111111111111", "positions_angstrom": [[2.534, 6.024, 12.439], [1.774, 7.377, 10.398], [2.272, 4.819, 10.154], [6.349, 4.383, 5.867], [6.928, 8.934, 9.456], [2.252, 7.297, 13.512], [1.563, 5.956, 11.136], [4.672, 7.432, 11.099], [3.03, 7.819, 6.219], [0.044, 4.913, 8.597], [0.093, 0.29, 10.049], [8.185, 4.605, 11.71], [7.987, 10.058, 11.81], [5.806, 5.117, 11.531], [2.603, 10.214, 13.358], [4.617, 9.996, 6.388], [5.6, 1.878, 5.873], [1.66, 4.864, 8.654], [2.139, 3.711, 7.621], [0.128, 5.288, 11.474], [7.356, 7.43, 11.527], [6.778, 3.763, 11.42], [2.405, 8.61, 9.496], [7.954, 4.515, 6.131], [6.003, 6.649, 10.871], [3.749, 8.804, 8.568], [10.024, 2.492, 7.553], [2.183, 3.877, 6.0], [6.664, 3.157, 9.894], [4.959, 3.397, 7.946], [1.152, 10.467, 12.607], [9.672, 3.932, 11.468], [3.728, 3.622, 5.571], [8.817, 10.15, 6.267], [9.662, 0.844, 5.536], [1.021, 2.878, 5.405], [1.15, 9.013, 8.566], [6.624, 2.565, 12.441], [6.414, 6.384, 9.316], [2.187, 6.271, 8.058], [1.973, 1.885, 11.054], [3.474, 2.098, 11.701], [5.723, 0.973, 8.346], [9.379, 8.538, 10.045], [2.553, 9.846, 10.549], [6.803, 7.678, 8.418], [1.872, 5.429, 5.592], [10.202, 9.527, 9.05], [5.679, 7.827, 7.249], [3.725, 0.68, 12.593], [5.149, 3.364, 6.319], [10.038, 2.383, 5.925], [9.385, 9.998, 7.768], [8.171, 4.303, 7.747], [5.798, 0.552, 6.764], [4.383, 2.116, 10.337], [9.48, 3.697, 8.495], [8.848, 3.365, 5.385], [9.936, 2.852, 12.59], [4.233, 8.568, 7.054], [7.929, 8.855, 10.793], [9.462, 3.199, 10.021], [7.244, 10.468, 6.384], [8.555, 5.945, 5.615], [9.135, 7.288, 6.334], [3.591, 3.391, 12.603], [5.441, 2.386, 9.144], [8.223, 7.359, 7.693], [0.26, 7.228, 6.512], [1.817, 6.752, 6.547], [8.934, 8.699, 5.532], [1.355, 0.402, 11.028], [0.928, 1.366, 21.87], [5.267, 4.854, 18.113], [3.522, 3.117, 20.785], [10.286, 8.42, 18.116], [8.77, 6.617, 20.761], [3.82, 3.114, 18.693], [2.406, 4.865, 20.489], [8.428, 6.627, 14.714], [7.651, 4.868, 20.477], [2.513, 3.089, 17.173], [4.893, 3.121, 22.258], [7.335, 10.111, 22.295], [6.187, 1.365, 21.881], [1.02, 10.062, 18.446], [3.523, 6.618, 20.782], [7.82, 3.086, 16.769], [8.768, 10.116, 20.76], [2.079, 3.114, 22.306], [9.129, 1.408, 16.776], [1.38, 4.715, 16.612], [3.528, 8.349, 16.779], [6.188, 4.866, 21.878], [10.137, 3.116, 22.236], [0.932, 4.864, 21.871], [1.353, 1.463, 16.756], [8.982, 10.138, 18.596], [9.063, 3.171, 18.608], [4.932, 1.373, 20.299], [4.933, 8.367, 20.298], [7.336, 6.617, 22.292], [2.078, 6.617, 22.298], [6.199, 9.895, 17.869], [7.652, 8.366, 20.474], [10.18, 1.37, 20.28], [3.744, 10.207, 18.604], [6.293, 3.063, 18.327], [10.18, 8.37, 20.282], [3.877, 4.747, 16.668], [0.774, 8.749, 16.29], [6.189, 8.364, 21.876], [7.924, 6.381, 16.684], [7.336, 3.118, 22.294], [0.931, 8.368, 21.869], [9.211, 4.785, 16.587], [3.521, 10.12, 20.781], [4.892, 10.12, 22.253], [6.217, 6.891, 17.798], [2.077, 10.117, 22.302], [2.349, 10.126, 16.868], [9.017, 6.538, 18.544], [5.193, 1.34, 18.114], [2.582, 10.472, 14.895], [10.138, 6.618, 22.236], [4.892, 6.618, 22.258], [1.103, 3.152, 18.613], [4.925, 8.377, 18.223], [3.796, 6.515, 18.622], [2.609, 6.422, 16.851], [1.036, 6.73, 18.126], [10.458, 4.856, 18.178], [8.769, 3.117, 20.762], [10.457, 1.398, 18.249], [2.404, 1.369, 20.486], [10.18, 4.865, 20.284], [8.353, 10.214, 14.77], [2.407, 8.37, 20.488], [4.93, 4.871, 20.298], [6.64, 4.803, 16.57], [10.136, 10.122, 22.235], [7.651, 1.366, 20.483], [0.704, 7.602, 13.403], [7.894, 10.352, 16.738], [9.682, 8.46, 14.662], [3.144, 4.719, 13.862], [4.305, 9.126, 11.581], [8.322, 1.461, 13.27], [3.889, 1.543, 16.617], [9.237, 4.453, 14.675], [6.521, 1.395, 16.425], [8.685, 8.373, 16.723], [3.93, 4.888, 11.49], [5.068, 1.595, 15.153], [3.102, 8.657, 13.106], [2.781, 6.546, 14.826], [7.983, 6.234, 12.904], [8.127, 2.976, 14.831]]}, "notes_on_the_results": {"known_limit": "Where our DFT code holds a lanthanide's 4f shell in the core, it uses pslibrary's PAW files with an added f projector. That projector was set by agreement with VASP, so a repeat in VASP isn't wholly independent. "}, "run_times": ["melt and quench of 2 cells with the learned potential PET-MAD, 64 runs (158 atoms): 2,567 to 4,824 s each on 4 vCPUs (AMD EPYC, Intel Xeon).", "r²SCAN relaxation in our DFT code, 128 runs (158 atoms): 110 to 700 s each on 16 vCPUs (AMD EPYC, Intel Xeon).", "HSE06 single point in our DFT code, 4 runs (158 atoms): 462 to 659 s each on 16 vCPUs (AMD EPYC)."]}